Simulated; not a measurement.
{"formula": "C12H10Cl2N2S2", "space_group": "P2_1/c", "property": "Bader charges", "method": {"name": "r²SCAN+rVV10, with Bader's analysis of the density", "program": "our DFT code", "known_error": "In our tests on over 100 crystals, our DFT code's and VASP's mean charges of an element differed by 0.01 e in the median, and by about 0.3 e at most, in perchlorates, where our DFT code's match a calculation with all the electrons."}, "notes": ["Sites are numbered by element in the order of the structure's list, and are given only where an element's atoms differ by 0.05 e or more.", "A Bader charge is not an oxidation state: in a salt it's usually smaller, and in an alloy it also counts how the atoms share the space.", "Our own script averages the atoms' charges, and gives any maximum of the density on a bond between two like atoms of a non-metal or metalloid to those atoms.", "The remaining notes are on the crystal's structure and ground state.", "In a crystal of molecules, the gap in r²SCAN+rVV10 was typically 35 to 45% narrower than by G₀W₀ in our tests."], "structure": {"cell": {"a": 14.436, "b": 4.704, "c": 10.497, "beta": 108.66}, "sites": [["C", "4e", 0.0015, 0.0824, 0.4379], ["C", "4e", 0.1355, 0.7362, 0.2345], ["C", "4e", 0.2222, 0.596, 0.792], ["C", "4e", 0.2843, 0.5935, 0.9224], ["C", "4e", 0.3602, 0.2319, 0.3262], ["C", "4e", 0.364, 0.0945, 0.4427], ["H", "4e", 0.0088, 0.5681, 0.8614], ["H", "4e", 0.0661, 0.2206, 0.4678], ["H", "4e", 0.1173, 0.5874, 0.304], ["H", "4e", 0.2726, 0.7249, 1.0006], ["H", "4e", 0.4216, 0.1267, 0.5369], ["N", "4e", 0.084, 0.74, 0.6112], ["S", "4e", 0.261, 0.1359, 0.1915], ["Cl", "4e", 0.4408, 0.0204, 0.8057]], "relaxed_in": "r²SCAN+rVV10", "starting_structure": "a measured one from the Crystallography Open Database"}, "values": {"mean_charges_e": {"C": 0.14, "H": 0.06, "N": -1.25, "S": 0.32, "Cl": -0.2}, "charges_of_unlike_sites_e": {"C1": 0.38, "C2": 0.77, "C3": -0.22, "C4": 0.0, "C5": -0.14, "C6": 0.04, "H1": 0.01, "H2": 0.04, "H3": 0.06, "H4": 0.1, "H5": 0.1}, "mean_basin_volumes_Å3": {"C": 10.2, "H": 7.1, "N": 17.2, "S": 25.2, "Cl": 28.6}}, "ground_state": {"method": "r²SCAN+rVV10", "program": "our DFT code", "energy_above_hull_meV_per_atom": 361, "magnetic_order": "none"}, "run_times": {"this_property": ["Our DFT code, r²SCAN+rVV10 single point with Bader charges (56 atoms, 60 k-points): 30 s on 16 vCPUs (Intel Xeon)."]}}